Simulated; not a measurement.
{"formula": "Ba7Br2Cl12", "space_group": "P-6", "property": "Bader charges", "method": {"name": "r²SCAN+rVV10, with Bader's analysis of the density", "program": "our DFT code", "known_error": "In our tests on over 100 crystals, our DFT code's and VASP's mean charges of an element differed by 0.01 e in the median, and by about 0.3 e at most, in perchlorates, where our DFT code's match a calculation with all the electrons."}, "notes": ["A Bader charge is not an oxidation state: in a salt it's usually smaller, and in an alloy it also counts how the atoms share the space.", "Our own script averages the atoms' charges, and gives any maximum of the density on a bond between two like atoms of a non-metal or metalloid to those atoms.", "The remaining notes are on the crystal's structure and ground state.", "The gap of a halide in r²SCAN+rVV10 is typically 25 to 35% too narrow, by our tests."], "structure": {"cell": {"a": 12.467, "c": 4.704}, "sites": [["Ba", "1a", 0, 0, 0], ["Ba", "3j", 0.4161, 0.1241, 0], ["Ba", "3k", 0.1272, 0.7118, 0.5], ["Br", "1c", "1/3", "2/3", 0], ["Br", "1f", "2/3", "1/3", 0.5], ["Cl", "3j", 0.1165, 0.2785, 0], ["Cl", "3j", 0.4335, 0.3753, 0], ["Cl", "3k", 0.0487, 0.437, 0.5], ["Cl", "3k", 0.2217, 0.127, 0.5]], "relaxed_in": "r²SCAN+rVV10", "starting_structure": "a calculated one from the Alexandria database"}, "values": {"mean_charges_e": {"Ba": 1.61, "Br": -0.82, "Cl": -0.8}, "mean_basin_volumes_Å3": {"Ba": 26.3, "Br": 44.6, "Cl": 30.0}}, "ground_state": {"method": "r²SCAN+rVV10", "program": "our DFT code", "energy_above_hull_meV_per_atom": 28, "magnetic_order": "none"}, "run_times": {"this_property": ["Our DFT code, r²SCAN+rVV10 single point with Bader charges (21 atoms, 72 k-points): 16 s on 16 vCPUs (AMD EPYC)."]}}